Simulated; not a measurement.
{"material": "perovskite SrTiO₃ with 2 Y for Sr and 2 Al for Ti in 8 formula units, with its cations in a quasi-random order, stress-free", "wanted": "its permittivity, soft modes and gap, as a capacitor's dielectric", "series": ["perovskite SrTiO₃ with 2 M for Sr and 2 Al for Ti in 8 formula units, with its cations in a quasi-random order, stress-free: M changes", "perovskite SrTiO₃ with n times 1 Y for Sr and 1 Al for Ti, with its cations in a quasi-random order, stress-free: the share changes", "perovskite ATiO₃ with 2 Y for A and 2 Al for Ti in 8 formula units, with its cations in a quasi-random order, stress-free: A changes"], "method": "Plane-wave PAW DFT in VASP 6.6.1 (a patched build, r10), at 0 K and without spin, in a neutral periodic cell, Sr₆Y₂Ti₆Al₂O₂₄. It has a cutoff of 600 eV, mostly the GW potentials, a correction for Pulay stress, and 8 k-points, moved a quarter of a step off Γ. Its cations' order is the one in that cell whose pair correlations are nearest to a random alloy's. The learned potential PET-MAD searched for distortions from 34 shaken starts, and PBEsol relaxed its lowest 2 minima and went on from the lowest. As the cell repeats, its added Y and Al atoms form endless rows of sites under 4 Å apart. Each functional relaxed the atoms and the lattice itself, and went on downhill wherever a vibration at Γ was unstable, alone or with a strain, whose stiffness was taken from the learned potential. So only distortions with this cell's period were tried. Force constants are by central differences: along all 117 directions in PBEsol, and along the soft and polar ones (16 in r²SCAN+rVV10 and 18 in the LDA) in the others, with PBEsol's between the rest. Optical permittivities and Born charges are by perturbation theory, which VASP doesn't have for meta-GGAs. So each permittivity that is labelled r²SCAN+rVV10 has that functional's structure and forces, but PBEsol's optical part and Born charges on that structure. For fields of 1 MV/cm, the atoms are relaxed at fixed strain under the field's forces on their zero-field Born charges, with the symmetry that the field leaves. Gaps are on a finer mesh through Γ. A hybrid's is for the r²SCAN+rVV10 structure, as PBEsol's gap there plus the hybrid's change from it on a coarse mesh. The dielectric-dependent hybrid is PBE0 with its share of exact exchange set to 1 over PBEsol's mean optical permittivity there.", "definitions": "Permittivities are relative and at fixed strain, for one domain with classical ions at 0 K, and have no part from moving walls, hopping defects or carriers. a, b and c are the conventional axes of the ideal perovskite structure, as this cell deforms them. Where it shears them, values along a, b and c are along the three perpendicular directions that lie nearest to them. A mean is a third of the trace. A numerical range is for every force constant being 0.1 eV/Å² stiffer or softer, and a permittivity is given as over a value where a direction that carries a dipole is too flat to resolve. The permittivity between two fields is the change in electric displacement over the change in field, each applied to the relaxed cell. An axis's soft mode is the lowest transverse vibration that gives at least a tenth of the ions' permittivity along it, or else the one that gives most. Where several give about a tenth, a slight change in the forces can change which that is. A negative frequency is an imaginary one. A polar distortion is one that allows a polarisation which the ions on their ideal sites wouldn't, and may be only a dopant's off-centring. Shifts are from the nearest ideal sites, less the anions' mean shift. Their polarisation has no part from the electrons, and includes that of the atoms that move around a dopant or vacancy, which isn't ferroelectricity. Space groups hold within 0.012 Å, and coordinations are Hoppe's effective ones. A cell's framework is the bonds of the cations on Ti's sites, up to 1.3 times each one's mean length. The cell counts as its phase while it keeps most of the ideal framework's bonds, gains few others, and keeps roughly its shape, so it may be tilted, distorted, or rebuilt around a dopant.", "known_errors": ["Against measurements, where the first method is judged by marks that were set beforehand. In these checks alone, a cell with any polar distortion counts as having a 1/ε of 0, since none of the measured crystals is ferroelectric.", "1/ε of titanates and KTaO₃ at room temperature, in r²SCAN+rVV10, PBEsol and the LDA: 5 values are off by a mean 46%, 61% and 32%, or with signs −43%, −61% and −12% (mark 20%). That misses. Scored again afterwards, with each polar cell's own permittivity: 5 values are off by a mean 36%, 42% and 32%, or with signs −33%, −41% and −12%.", "1/ε of rutile, titanates and BaZrO₃ under 50 K, in r²SCAN+rVV10, PBEsol and the LDA: 6 values are off by a mean 32%, 49% and 31%, or with signs −27%, −49% and −2.7% (mark 20%). That misses.", "1/ε between undoped oxides or their axes, in r²SCAN+rVV10, PBEsol and the LDA: 20 changes are off by 23%, 24% and 26% of their mean size (mark 50%); the sign is right in 20, 20 and 20 of 20 (mark 80%). That passes. Scored again afterwards, with each polar cell's own permittivity: 20 changes are off by 24%, 26% and 26% of their mean size; the sign is right in 20, 19 and 20 of 20.", "1/ε with doping or alloying, in rutile, perovskites and MgO, where Al in rutile has only a sign, in r²SCAN+rVV10, PBEsol and the LDA: 7 changes are off by 132%, 122% and 136% of their mean size (mark 50%); the sign is right in 8, 5 and 7 of 10 (mark 80%). That misses. Scored again afterwards, with each polar cell's own permittivity: 7 changes are off by 62%, 72% and 63% of their mean size; the sign is right in 8, 6 and 7 of 10.", "Whether a crystal, alloy or strained film is ferroelectric when cold, in r²SCAN+rVV10, PBEsol and the LDA: it's right in 17, 15 and 17 of 19 (mark 80%). That passes.", "SrTiO₃'s permittivity between ±1 MV/cm at room temperature, from a fit that is probably extrapolated, and which of two directions in rutile a field lowers more, in r²SCAN+rVV10, PBEsol and the LDA: 1 value is off by 39%, 54% and 17%, or with signs 39%, 54% and 17% (mark 30%); the sign is right in 1, 1 and 1 of 1 (mark 100%). That misses.", "Undoped oxides' soft modes at room temperature, in r²SCAN+rVV10, PBEsol and the LDA: 11 values are off by a mean 17%, 27% and 15%, or with signs −14%, −27% and −9% (mark 15%). That misses.", "Undoped oxides' lattice constants at room temperature, in r²SCAN+rVV10, PBEsol and the LDA: 12 values are off by a mean 0.2%, 0.3% and 1.2%, or with signs −0.2%, −0.3% and −1.2% (mark 0.5%). That passes.", "Undoped oxides' optical permittivity, which for the first method is PBEsol's on its structure, in r²SCAN+rVV10, PBEsol and the LDA: 7 values are off by a mean 15%, 16% and 15%, or with signs 15%, 16% and 15% (mark 10%). That misses.", "Undoped oxides' gaps, mostly optical ones, in HSE06, the dielectric-dependent hybrid, r²SCAN+rVV10, PBEsol and the LDA: 18 values are off by a mean 8%, 6%, 29%, 42% and 40%, or with signs −2.6%, 3.0%, −29%, −42% and −40% (mark 10%); 11 changes are off by 38%, 20%, 38%, 48% and 43% of their mean size (mark 50%); the sign is right in 10, 11, 10, 9 and 10 of 11 (mark 80%). That passes.", "Undoped SrTiO₃ is slightly ferroelectric here in r²SCAN+rVV10 and PBEsol, but not in the LDA, so a change that undoes this can raise its permittivity. The real crystal isn't polar even when cold, because of its ions' quantum motion, which is left out here.", "A ferroelectric cell's permittivity is that of one frozen domain. So a dopant or strain that makes it more polar can lower it here, and yet raise it at room temperature, by bringing the Curie point nearer. No such permittivity has a check against measurements.", "A finer k-mesh moved a soft mode's force constant by up to 0.1 eV/Å² in rutile, anatase and SrTiO₃, which is about 3% of a permittivity of 100, and 30% of one of 1,000. Equivalent axes can differ by as much. Four cases were repeated whole on finer meshes, which moved their gaps by under 1%.", "In the first 63 repeats in Quantum ESPRESSO, with other potentials, PBEsol's 1/ε differed by a median 3%. Soft crystals differed more: KTaO₃'s permittivity was about 330 here and 2,500 there, and BaO's 109 and 75.", "A doped cell is one arrangement, and not an average over them. So the arrangement, and the cell's shape, can decide the sign of a change, and of a trend with the share.", "The learned potential slightly favours polar forms. Of the first 135 cells that were searched again from another seed, two ended lower, by 1 and 4 meV per formula unit. "], "doubts": ["Some of these results are doubtful; see the notes after them."], "static_permittivity_along_a_b_c": {"r²SCAN+rVV10": [74.2, 79.0, 100], "PBEsol": [69.8, 78.0, 102], "LDA": [65.8, 67.2, 76.5]}, "mean_static_permittivity": {"r²SCAN+rVV10": 84.6, "PBEsol": 83.4, "LDA": 69.8}, "principal_static_permittivities": {"r²SCAN+rVV10": [63.9, 84.2, 106], "PBEsol": [59.3, 85.6, 105], "LDA": [57.1, 71.3, 81.0]}, "optical_permittivity_along_a_b_c": {"PBEsol on the r²SCAN+rVV10 structure": [5.59, 5.59, 5.65], "PBEsol": [5.55, 5.55, 5.62], "LDA": [5.62, 5.59, 5.64]}, "along c (the most polarisable axis in PBEsol)": {"static_permittivity's_numerical_range": {"r²SCAN+rVV10": [95.3, 106], "PBEsol": [96.9, 109], "LDA": [73.6, 79.7]}, "permittivity_between_fields_of_±1_MV_per_cm": {"r²SCAN+rVV10": 88.2, "PBEsol": 90.0, "LDA": 72.4}, "polarisation_gained_in_each_field_uC_per_cm2": {"r²SCAN+rVV10": [7.06, 8.38], "PBEsol": [6.88, 8.88], "LDA": [5.86, 6.77]}, "energy_stored_in_each_field_J_per_cm3": {"r²SCAN+rVV10": [3.22, 3.99], "PBEsol": [3.12, 4.22], "LDA": [2.78, 3.34]}}, "soft_mode_along_a_b_c_per_cm": {"r²SCAN+rVV10": [67, 76, 115], "PBEsol": [69, 69, 117], "LDA": [80, 128, 142]}, "its_share_of_the_ions'_permittivity": {"r²SCAN+rVV10": [0.2, 0.14, 0.19], "PBEsol": [0.25, 0.12, 0.11], "LDA": [0.19, 0.08, 0.13]}, "the_cell's_lowest_and_highest_optical_vibration_per_cm": {"PBEsol": [69, 804]}, "gap_eV": {"r²SCAN+rVV10": 2.54, "PBEsol": 2.25, "LDA": 2.18, "HSE06": 3.7, "dielectric-dependent hybrid": 3.79}, "dielectric-dependent_hybrid's_share_of_exact_exchange": 0.178, "space_group": {"r²SCAN+rVV10": "P1, with a polar distortion", "PBEsol": "P1, with a polar distortion", "LDA": "P1, with a polar distortion"}, "a_b_c_A": {"r²SCAN+rVV10": [3.846, 3.849, 3.838], "PBEsol": [3.847, 3.845, 3.832], "LDA": [3.807, 3.811, 3.8]}, "angles_deg": {"r²SCAN+rVV10": [90.0, 89.9, 90.1], "PBEsol": [90.0, 89.9, 90.2], "LDA": [90.0, 89.9, 90.1]}, "volume_per_formula_unit_A3": {"r²SCAN+rVV10": 56.82, "PBEsol": 56.68, "LDA": 55.13}, "mean_polar_shift_of_Ti_along_a_b_c_A": {"r²SCAN+rVV10": [-0.054, 0.029, 0.01], "PBEsol": [-0.062, 0.035, 0.015], "LDA": [-0.047, 0.028, 0.012]}, "polarisation_of_the_ions'_shifts_by_formal_charges_uC_per_cm2": {"r²SCAN+rVV10": 12.1, "PBEsol": 14.4, "LDA": 12.2}, "mean_angle_at_the_anions_that_join_octahedra_deg": {"r²SCAN+rVV10": 163.8, "PBEsol": 162.4, "LDA": 162.4}, "what_explains_them_in_r²SCAN+rVV10": {"by_element": {"Y": {"mean_bond_A": 2.476, "shortest_bond_A": 2.377, "coordination": 8.6, "largest_shift_A": 0.31, "mean_PBEsol_born_charge_along_a_b_c_e": [4.03, 3.88, 3.86]}, "Sr": {"mean_bond_A": 2.666, "shortest_bond_A": 2.47, "coordination": 10.2, "largest_shift_A": 0.14, "mean_PBEsol_born_charge_along_a_b_c_e": [2.55, 2.61, 2.59]}, "Ti": {"mean_bond_A": 1.946, "shortest_bond_A": 1.846, "coordination": 5.9, "largest_shift_A": 0.09, "mean_PBEsol_born_charge_along_a_b_c_e": [6.58, 6.28, 6.42]}, "Al": {"mean_bond_A": 1.921, "shortest_bond_A": 1.904, "coordination": 6.0, "largest_shift_A": 0.05, "mean_PBEsol_born_charge_along_a_b_c_e": [3.0, 3.88, 3.88]}, "O": {"largest_shift_A": 0.53, "mean_PBEsol_born_charge_along_a_b_c_e": [-2.87, -2.87, -2.9]}}, "framework's_bonds": {"ideal": 48, "lost": 0, "new": 0}, "valence_edge": {"over_the_mean_potential_at_the_oxygen_cores_eV": 122.22, "elements'_shares": {"O": 0.96}}, "conduction_edge": {"over_the_mean_potential_at_the_oxygen_cores_eV": 124.77, "elements'_shares": {"Ti": 0.92, "O": 0.06}}}, "changes": {"from": "perovskite SrTiO₃, stress-free", "1000 over the mean static permittivity": {"r²SCAN+rVV10": 10.3, "PBEsol": 8.9, "LDA": 12.8, "methods_agree_on_the_sign": "yes"}, "the permittivity between fields of ±1 MV/cm along the most polarisable axis": {"r²SCAN+rVV10": -150.8, "PBEsol": -177.0, "LDA": -122.6, "methods_agree_on_the_sign": "yes"}, "the gap, in eV": {"r²SCAN+rVV10": 0.16, "PBEsol": 0.13, "LDA": 0.2, "HSE06": 0.21, "dielectric-dependent hybrid": 0.37, "methods_agree_on_the_sign": "yes"}}, "r²SCAN+rVV10_structure": {"cell_A": [[7.693, -0.004, 0.008], [-0.004, 7.698, -0.001], [0.008, -0.001, 7.676]], "fractional_positions": {"Y": "0.9748 0.0252 0.9879; 0.4876 0.0258 0.9880", "Sr": "0.0088 0.0055 0.5092; 0.9907 0.4995 0.9934; 0.0026 0.4902 0.5115; 0.5047 0.0017 0.5069; 0.4925 0.4976 0.9939; 0.4969 0.4865 0.5118", "Ti": "0.2466 0.2511 0.2520; 0.2462 0.7575 0.2473; 0.2492 0.7532 0.7532; 0.7472 0.2539 0.2524; 0.7409 0.7507 0.2492; 0.7456 0.7457 0.7510", "Al": "0.2475 0.2484 0.7520; 0.7477 0.2497 0.7512", "O": "0.2434 0.2150 0.9977; 0.0001 0.2031 0.2435; 0.2975 0.9989 0.2588; 0.2500 0.2597 0.5013; 0.9987 0.2296 0.7561; 0.2660 0.0007 0.7408; 0.3075 0.7750 0.9993; 0.0076 0.7963 0.2012; 0.2217 0.4986 0.2291; 0.2186 0.7405 0.4977; 0.0031 0.7753 0.7947; 0.2402 0.4985 0.7661; 0.7593 0.2613 0.9988; 0.5003 0.2752 0.2373; 0.7116 0.9977 0.2088; 0.7459 0.2283 0.5020; 0.4988 0.2491 0.7666; 0.7354 0.0017 0.7901; 0.7222 0.7248 0.0001; 0.5059 0.7162 0.2842; 0.7869 0.4979 0.2666; 0.7862 0.7744 0.4990; 0.5038 0.7426 0.7164; 0.7600 0.4972 0.7329"}}, "notes_on_the_results": {"doubts": ["In r²SCAN+rVV10, PBEsol and the LDA the cell is polar, so its permittivity may be a frozen ferroelectric's, and far from that at room temperature."]}, "run_times": ["a search with the learned potential PET-MAD, 3 runs (20 to 40 atoms): 88 to 237 s each on 16 vCPUs (AMD EPYC, Intel Xeon).", "PBEsol relaxation in VASP, 3 runs (40 atoms): 278 to 410 s each on 32 vCPUs (AMD EPYC, Intel Xeon).", "PBEsol forces on displaced atoms in VASP, 13 runs (40 atoms): 933 to 2,184 s each on 32 vCPUs (AMD EPYC, Intel Xeon).", "r²SCAN+rVV10 relaxation in VASP, 2 runs (40 atoms): 817 to 1,204 s each on 32 vCPUs (AMD EPYC).", "PBEsol permittivity and Born charges by perturbation theory in VASP, 2 runs (40 atoms): 1,471 to 2,002 s each on 32 vCPUs (AMD EPYC).", "r²SCAN+rVV10 forces on displaced atoms in VASP, 7 runs (40 atoms): 652 to 1,212 s each on 32 vCPUs (AMD EPYC, Intel Xeon).", "r²SCAN+rVV10 relaxation under constant forces in VASP, 3 runs (40 atoms): 840 to 1,341 s each on 32 vCPUs (AMD EPYC).", "r²SCAN+rVV10 levels on a fine mesh in VASP (40 atoms): 687 s on 32 vCPUs (AMD EPYC).", "PBEsol relaxation under constant forces in VASP, 2 runs (40 atoms): 272 to 571 s each on 32 vCPUs (AMD EPYC, Intel Xeon).", "PBEsol levels on a fine mesh in VASP, 2 runs (40 atoms): 413 to 610 s each on 32 vCPUs (AMD EPYC).", "LDA relaxation in VASP (40 atoms): 455 s on 32 vCPUs (AMD EPYC).", "LDA forces on displaced atoms in VASP, 5 runs (40 atoms): 141 to 959 s each on 32 vCPUs (AMD EPYC, Intel Xeon).", "LDA permittivity and Born charges by perturbation theory in VASP (40 atoms): 1,614 s on 32 vCPUs (Intel Xeon).", "LDA relaxation under constant forces in VASP, 2 runs (40 atoms): 222 to 286 s each on 32 vCPUs (AMD EPYC, Intel Xeon).", "LDA levels on a fine mesh in VASP (40 atoms): 660 s on 32 vCPUs (AMD EPYC).", "HSE06 single point in VASP, 3 runs (20 to 40 atoms): 238 to 1,051 s each on 32 vCPUs (AMD EPYC).", "dielectric-dependent hybrid single point in VASP (40 atoms): 650 s on 32 vCPUs (AMD EPYC).", "PBEsol relaxation in VASP, 4 runs (20 atoms): 72 to 316 s each on 16 vCPUs (AMD EPYC).", "PBEsol forces on displaced atoms in VASP, 4 runs (20 atoms): 243 to 1,289 s each on 16 vCPUs (AMD EPYC, Intel Xeon).", "r²SCAN+rVV10 relaxation in VASP, 3 runs (20 atoms): 293 to 1,237 s each on 16 vCPUs (AMD EPYC).", "PBEsol permittivity and Born charges by perturbation theory in VASP, 2 runs (20 atoms): 324 to 1,308 s each on 16 vCPUs (AMD EPYC).", "r²SCAN+rVV10 forces on displaced atoms in VASP, 5 runs (20 atoms): 353 to 840 s each on 16 vCPUs (AMD EPYC, Intel Xeon).", "LDA relaxation in VASP, 2 runs (20 atoms): 111 to 856 s each on 16 vCPUs (AMD EPYC).", "LDA forces on displaced atoms in VASP, 3 runs (20 atoms): 135 to 312 s each on 16 vCPUs (AMD EPYC, Intel Xeon).", "PBEsol levels on a fine mesh in VASP, 2 runs (20 atoms): 95 to 176 s each on 16 vCPUs (AMD EPYC)."]}